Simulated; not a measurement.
{"formula": "CaCuF4", "space_group": "I4_1/a", "property": "altermagnetism and spin splitting", "method": {"name": "r²SCAN+U (U = 3 eV on Cu)", "program": "dft", "known_error": "Its classing of a given order agreed with a second analysis for all 137 antiferromagnets in our tests, so it is as sure as the calculated order and structure."}, "notes": ["In the calculated order, spins are opposed in all of the Cu–Cu pairs at 3.77 Å and in none at 5.40 Å. The real crystal's pattern can be another.", "The remaining notes are on the crystal's structure and ground state.", "In our tests on five chlorides and bromides, the gap in r²SCAN with a U was up to 1.5 eV too narrow. We have tested no fluoride, whose gap may be several eV too narrow.", "r²SCAN+U can choose the wrong magnetic order, or give one to a crystal that really has none."], "values": {"is_altermagnet": false, "largest_spin_moment_within_a_sphere_μB": 0.8}, "structure": {"origin_choice": 2, "cell": {"a": 5.404, "c": 10.5}, "sites": [["Ca", "4a", 0, 0.25, 0.125], ["Cu", "4b", 0, 0.25, 0.625], ["F", "16f", 0.1543, 0.0392, 0.3106]], "relaxed_in": "r²SCAN+U (U = 3 eV on Cu)", "starting_structure": "a calculated one from the Alexandria database"}, "ground_state": {"method": "r²SCAN+U", "program": "dft", "energy_above_hull_meV_per_atom": 72, "magnetic_order": "antiferromagnetic"}, "notes_on_the_results": {"notes": ["It isn't an altermagnet, since an inversion takes one spin's atoms to the other's, which makes the two spins' bands the same at every k-point. None of the orders that were searched is one.", "The remaining notes are on the crystal's structure and ground state.", "The crystal lies 72 meV per atom above another structure of this formula, a measured one (COD 1534090) in space group I4/mcm."]}}